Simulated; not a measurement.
{"material": "amorphous Ti₀.₆Be₀.₄O₁.₆ on GaN", "family": "amorphous insulators on GaN and silicon carbide", "design": {"channel": "GaN", "host": "Ti", "guest": "Be", "share": 0.4, "nitrogen": 0}, "what": "one periodic stack of amorphous Ti₀.₆Be₀.₄O₁.₆ and GaN(0001), with two interfaces", "formula": "Be18Ga120Ti27H18N120O81", "method": "Quenched from the melt with the learned potential PET-MAD, and partly relaxed in r²SCAN with the channel's inner planes held. The barriers use this stack's line-up, HSE06 edges for the channel, and dielectric-dependent PBE0 edges for the vibrating glass. The channel is two mirrored halves, whose backs are capped with hydrogen and face each other across a gap.", "check_against_measurements": {"summary": "Barriers for holes were compared with 18 photoemission values from three groups, mostly of simple oxides on GaN. A change of insulator within one group's values was 0.63 eV off, against 1.03 eV for predicting no change, but among the metal oxides alone it was hardly better than predicting no change. Barriers for electrons failed the same check (1.6 eV off, no better than no change), and oxynitrides, the interface's own dipole and the other properties are unchecked.", "properties": {"barrier for holes": {"bar": "missed, with an error in a change of 0.63 eV, where 0.5 was allowed and predicting no change gives 1.03", "least_change_taken_as_resolved": "0.65 eV"}}, "failed": {"barrier for electrons": "an error in a change of 1.63 eV, against a bar of 0.50 and 1.60 for predicting no change"}}, "known_limit": "Against 12 measured cases on GaN and SiC, ten of this method's conduction edges were within about 0.8 eV, as often high as low. MgO's was about 3 eV too low, and that of an oxide of Al and Ti 1.5 eV too high. So a change in the barrier for electrons between insulators was no better than predicting none.", "caveats": ["By our own rule, a cell is partly crystallised if its cations' strongest Bragg peak is over half a perfect crystal's. Glassy ones have 0.15 to 0.4 of it, and some lie between.", "The hybrid's gaps of these glasses can miss those of real films by about 2 eV either way. Silica's is 9.9 eV against a measured 8.9 (Afanas'ev and Stesmans, 2000), and MgO's barriers on GaN are 2.3 eV for holes and 0.1 for electrons, against a measured 1.2 and 2.8 (Supardan and colleagues, 2019)."], "against_photoemission": "This very pair wasn't compared. In the check's TiO₂ on GaN, the insulator's conduction edge over the channel's valence edge is 0.53 eV above one group's measured value, and the barrier for holes is 0.34 eV above one group's measured value. This design may miss by another amount.", "quench_ps": 13.8, "partly_crystallised": false, "strongest_bragg_peak_of_the_cations": 0.164, "barriers_ev": {"electrons": 1.004, "holes": 0.894}, "r2scan_gap_at_one_k_point_ev": 2.415, "largest_force_left_ev_angstrom": 0.059, "structure_from_learned_potential": {"lattice_angstrom": [[9.567, 5.524, 0.0], [-9.567, 5.524, 0.0], [0.0, 0.0, 44.828]], "sites_fractional": [["Ga", 0.9995, 0.5073, 0.6249], ["Ga", 0.1695, 0.8363, 0.6262], ["Ga", 0.9942, 0.9954, 0.6264], ["Ga", 0.1646, 0.3322, 0.6253], ["Ga", 0.3294, 0.664, 0.6252], ["Ga", 0.3319, 0.1682, 0.6237], ["Ga", 0.4984, 0.5032, 0.6252], ["Ga", 0.6682, 0.8403, 0.6254], ["Ga", 0.501, 0.0003, 0.6256], ["Ga", 0.6682, 0.3399, 0.6269], ["Ga", 0.83, 0.6672, 0.6227], ["Ga", 0.8394, 0.1696, 0.6266], ["N", 0.1682, 0.6706, 0.6109], ["N", 0.3357, 0.0015, 0.6109], ["N", 0.1612, 0.1634, 0.6119], ["N", 0.3316, 0.4996, 0.6109], ["N", 0.4958, 0.8316, 0.6118], ["N", 0.5003, 0.3361, 0.6116], ["N", 0.6626, 0.671, 0.6108], ["N", 0.8352, 0.0037, 0.6101], ["N", 0.6697, 0.1708, 0.6137], ["N", 0.8316, 0.5005, 0.61], ["N", 0.0029, 0.8342, 0.6115], ["N", 0.0019, 0.3401, 0.612], ["Ga", 0.167, 0.6674, 0.5678], ["Ga", 0.3335, 0.9994, 0.5678], ["Ga", 0.1652, 0.1658, 0.5681], ["Ga", 0.3332, 0.5001, 0.5678], ["Ga", 0.4994, 0.8328, 0.5681], ["Ga", 0.5007, 0.334, 0.568], ["Ga", 0.6656, 0.6674, 0.5676], ["Ga", 0.8338, 0.0005, 0.5676], ["Ga", 0.6676, 0.1676, 0.5689], ["Ga", 0.8331, 0.4996, 0.5673], ["Ga", 0.0012, 0.8341, 0.568], ["Ga", 0.0003, 0.3343, 0.5682], ["N", 0.0, 0.5, 0.5537], ["N", 0.1667, 0.8333, 0.5537], ["N", 0.0, 0.0, 0.5537], ["N", 0.1667, 0.3333, 0.5537], ["N", 0.3333, 0.6667, 0.5537], ["N", 0.3333, 0.1667, 0.5537], ["N", 0.5, 0.5, 0.5537], ["N", 0.6667, 0.8333, 0.5537], ["N", 0.5, 0.0, 0.5537], ["N", 0.6667, 0.3333, 0.5537], ["N", 0.8333, 0.6667, 0.5537], ["N", 0.8333, 0.1667, 0.5537], ["Ga", 0.0, 0.5, 0.51], ["Ga", 0.1667, 0.8333, 0.51], ["Ga", 0.0, 0.0, 0.51], ["Ga", 0.1667, 0.3333, 0.51], ["Ga", 0.3333, 0.6667, 0.51], ["Ga", 0.3333, 0.1667, 0.51], ["Ga", 0.5, 0.5, 0.51], ["Ga", 0.6667, 0.8333, 0.51], ["Ga", 0.5, 0.0, 0.51], ["Ga", 0.6667, 0.3333, 0.51], ["Ga", 0.8333, 0.6667, 0.51], ["Ga", 0.8333, 0.1667, 0.51], ["N", 0.1667, 0.6667, 0.4957], ["N", 0.3333, 1.0, 0.4957], ["N", 0.1667, 0.1667, 0.4957], ["N", 0.3333, 0.5, 0.4957], ["N", 0.5, 0.8333, 0.4957], ["N", 0.5, 0.3333, 0.4957], ["N", 0.6667, 0.6667, 0.4957], ["N", 0.8333, 1.0, 0.4957], ["N", 0.6667, 0.1667, 0.4957], ["N", 0.8333, 0.5, 0.4957], ["N", 0.0, 0.8333, 0.4957], ["N", 1.0, 0.3333, 0.4957], ["Ga", 0.1667, 0.6667, 0.4521], ["Ga", 0.3333, 1.0, 0.4521], ["Ga", 0.1667, 0.1667, 0.4521], ["Ga", 0.3333, 0.5, 0.4521], ["Ga", 0.5, 0.8333, 0.4521], ["Ga", 0.5, 0.3333, 0.4521], ["Ga", 0.6667, 0.6667, 0.4521], ["Ga", 0.8333, 1.0, 0.4521], ["Ga", 0.6667, 0.1667, 0.4521], ["Ga", 0.8333, 0.5, 0.4521], ["Ga", 0.0, 0.8333, 0.4521], ["Ga", 1.0, 0.3333, 0.4521], ["N", 0.0, 0.5, 0.4378], ["N", 0.1667, 0.8333, 0.4378], ["N", 0.0, 0.0, 0.4378], ["N", 0.1667, 0.3333, 0.4378], ["N", 0.3333, 0.6667, 0.4378], ["N", 0.3333, 0.1667, 0.4378], ["N", 0.5, 0.5, 0.4378], ["N", 0.6667, 0.8333, 0.4378], ["N", 0.5, 0.0, 0.4378], ["N", 0.6667, 0.3333, 0.4378], ["N", 0.8333, 0.6667, 0.4378], ["N", 0.8333, 0.1667, 0.4378], ["Ga", 0.0, 0.5, 0.3942], ["Ga", 0.1667, 0.8333, 0.3942], ["Ga", 0.0, 0.0, 0.3942], ["Ga", 0.1667, 0.3333, 0.3942], ["Ga", 0.3333, 0.6667, 0.3942], ["Ga", 0.3333, 0.1667, 0.3942], ["Ga", 0.5, 0.5, 0.3942], ["Ga", 0.6667, 0.8333, 0.3942], ["Ga", 0.5, 0.0, 0.3942], ["Ga", 0.6667, 0.3333, 0.3942], ["Ga", 0.8333, 0.6667, 0.3942], ["Ga", 0.8333, 0.1667, 0.3942], ["N", 0.1667, 0.6667, 0.3799], ["N", 0.3333, 1.0, 0.3799], ["N", 0.1667, 0.1667, 0.3799], ["N", 0.3333, 0.5, 0.3799], ["N", 0.5, 0.8333, 0.3799], ["N", 0.5, 0.3333, 0.3799], ["N", 0.6667, 0.6667, 0.3799], ["N", 0.8333, 1.0, 0.3799], ["N", 0.6667, 0.1667, 0.3799], ["N", 0.8333, 0.5, 0.3799], ["N", 0.0, 0.8333, 0.3799], ["N", 1.0, 0.3333, 0.3799], ["H", 0.3333, 1.0, 0.3571], ["H", 0.1667, 0.1667, 0.3571], ["H", 0.3333, 0.5, 0.3571], ["H", 0.5, 0.8333, 0.3571], ["H", 0.6667, 0.6667, 0.3571], ["H", 0.6667, 0.1667, 0.3571], ["H", 0.8333, 0.5, 0.3571], ["H", 0.0, 0.8333, 0.3571], ["H", 1.0, 0.3333, 0.3571], ["Ga", 0.9899, 0.49, 0.9982], ["Ga", 0.1619, 0.8307, 0.001], ["Ga", 0.9996, 0.9989, 0.9987], ["Ga", 0.1633, 0.3319, 0.9998], ["Ga", 0.3304, 0.6626, 0.0007], ["Ga", 0.3352, 0.1672, 0.0006], ["Ga", 0.4967, 0.4978, 0.0029], ["Ga", 0.6678, 0.8314, 0.9996], ["Ga", 0.4989, 0.0008, 0.0069], ["Ga", 0.6627, 0.3424, 0.999], ["Ga", 0.8357, 0.6679, 0.0016], ["Ga", 0.8329, 0.1636, 0.9978], ["N", 0.1608, 0.6604, 0.0125], ["N", 0.3314, 0.998, 0.0152], ["N", 0.1662, 0.1652, 0.0134], ["N", 0.3281, 0.4971, 0.0155], ["N", 0.5003, 0.8334, 0.0143], ["N", 0.4981, 0.3334, 0.0164], ["N", 0.6665, 0.6665, 0.0147], ["N", 0.8315, 0.9989, 0.0136], ["N", 0.6665, 0.1716, 0.0121], ["N", 0.8321, 0.4994, 0.0154], ["N", 0.9994, 0.8359, 0.0157], ["N", 0.9949, 0.3286, 0.0142], ["Ga", 0.165, 0.665, 0.0571], ["Ga", 0.3317, 1.0, 0.0589], ["Ga", 0.1663, 0.1664, 0.0573], ["Ga", 0.3321, 0.4988, 0.0584], ["Ga", 0.5004, 0.8319, 0.0586], ["Ga", 0.5004, 0.3334, 0.0588], ["Ga", 0.6673, 0.6668, 0.0581], ["Ga", 0.8337, 0.0002, 0.0573], ["Ga", 0.6692, 0.1699, 0.0577], ["Ga", 0.8337, 0.5, 0.058], ["Ga", 0.9997, 0.8341, 0.0583], ["Ga", 0.9995, 0.3331, 0.0574], ["N", 0.0, 0.5, 0.0722], ["N", 0.1667, 0.8333, 0.0722], ["N", 0.0, 0.0, 0.0722], ["N", 0.1667, 0.3333, 0.0722], ["N", 0.3333, 0.6667, 0.0722], ["N", 0.3333, 0.1667, 0.0722], ["N", 0.5, 0.5, 0.0722], ["N", 0.6667, 0.8333, 0.0722], ["N", 0.5, 0.0, 0.0722], ["N", 0.6667, 0.3333, 0.0722], ["N", 0.8333, 0.6667, 0.0722], ["N", 0.8333, 0.1667, 0.0722], ["Ga", 0.0, 0.5, 0.1159], ["Ga", 0.1667, 0.8333, 0.1159], ["Ga", 0.0, 0.0, 0.1159], ["Ga", 0.1667, 0.3333, 0.1159], ["Ga", 0.3333, 0.6667, 0.1159], ["Ga", 0.3333, 0.1667, 0.1159], ["Ga", 0.5, 0.5, 0.1159], ["Ga", 0.6667, 0.8333, 0.1159], ["Ga", 0.5, 0.0, 0.1159], ["Ga", 0.6667, 0.3333, 0.1159], ["Ga", 0.8333, 0.6667, 0.1159], ["Ga", 0.8333, 0.1667, 0.1159], ["N", 0.1667, 0.6667, 0.1302], ["N", 0.3333, 1.0, 0.1302], ["N", 0.1667, 0.1667, 0.1302], ["N", 0.3333, 0.5, 0.1302], ["N", 0.5, 0.8333, 0.1302], ["N", 0.5, 0.3333, 0.1302], ["N", 0.6667, 0.6667, 0.1302], ["N", 0.8333, 1.0, 0.1302], ["N", 0.6667, 0.1667, 0.1302], ["N", 0.8333, 0.5, 0.1302], ["N", 0.0, 0.8333, 0.1302], ["N", 1.0, 0.3333, 0.1302], ["Ga", 0.1667, 0.6667, 0.1738], ["Ga", 0.3333, 1.0, 0.1738], ["Ga", 0.1667, 0.1667, 0.1738], ["Ga", 0.3333, 0.5, 0.1738], ["Ga", 0.5, 0.8333, 0.1738], ["Ga", 0.5, 0.3333, 0.1738], ["Ga", 0.6667, 0.6667, 0.1738], ["Ga", 0.8333, 1.0, 0.1738], ["Ga", 0.6667, 0.1667, 0.1738], ["Ga", 0.8333, 0.5, 0.1738], ["Ga", 0.0, 0.8333, 0.1738], ["Ga", 1.0, 0.3333, 0.1738], ["N", 0.0, 0.5, 0.1881], ["N", 0.1667, 0.8333, 0.1881], ["N", 0.0, 0.0, 0.1881], ["N", 0.1667, 0.3333, 0.1881], ["N", 0.3333, 0.6667, 0.1881], ["N", 0.3333, 0.1667, 0.1881], ["N", 0.5, 0.5, 0.1881], ["N", 0.6667, 0.8333, 0.1881], ["N", 0.5, 0.0, 0.1881], ["N", 0.6667, 0.3333, 0.1881], ["N", 0.8333, 0.6667, 0.1881], ["N", 0.8333, 0.1667, 0.1881], ["Ga", 0.0, 0.5, 0.2317], ["Ga", 0.1667, 0.8333, 0.2317], ["Ga", 0.0, 0.0, 0.2317], ["Ga", 0.1667, 0.3333, 0.2317], ["Ga", 0.3333, 0.6667, 0.2317], ["Ga", 0.3333, 0.1667, 0.2317], ["Ga", 0.5, 0.5, 0.2317], ["Ga", 0.6667, 0.8333, 0.2317], ["Ga", 0.5, 0.0, 0.2317], ["Ga", 0.6667, 0.3333, 0.2317], ["Ga", 0.8333, 0.6667, 0.2317], ["Ga", 0.8333, 0.1667, 0.2317], ["N", 0.1667, 0.6667, 0.246], ["N", 0.3333, 1.0, 0.246], ["N", 0.1667, 0.1667, 0.246], ["N", 0.3333, 0.5, 0.246], ["N", 0.5, 0.8333, 0.246], ["N", 0.5, 0.3333, 0.246], ["N", 0.6667, 0.6667, 0.246], ["N", 0.8333, 1.0, 0.246], ["N", 0.6667, 0.1667, 0.246], ["N", 0.8333, 0.5, 0.246], ["N", 0.0, 0.8333, 0.246], ["N", 1.0, 0.3333, 0.246], ["H", 0.3333, 1.0, 0.2688], ["H", 0.1667, 0.1667, 0.2688], ["H", 0.3333, 0.5, 0.2688], ["H", 0.5, 0.8333, 0.2688], ["H", 0.6667, 0.6667, 0.2688], ["H", 0.6667, 0.1667, 0.2688], ["H", 0.8333, 0.5, 0.2688], ["H", 0.0, 0.8333, 0.2688], ["H", 1.0, 0.3333, 0.2688], ["Be", 0.8445, 0.2893, 0.9425], ["Be", 0.7457, 0.1877, 0.8274], ["O", 0.3191, 0.6048, 0.8465], ["O", 0.4756, 0.1663, 0.7152], ["O", 0.6648, 0.8156, 0.9577], ["O", 0.0055, 0.4446, 0.7717], ["O", 0.301, 0.273, 0.8175], ["O", 0.4734, 0.5163, 0.9099], ["O", 0.8189, 0.1466, 0.9564], ["O", 0.4269, 0.9699, 0.7618], ["Ti", 0.1978, 0.917, 0.8703], ["Ti", 0.6415, 0.2247, 0.8863], ["O", 0.9675, 0.8636, 0.757], ["Ti", 0.8224, 0.5201, 0.9379], ["O", 0.6732, 0.9427, 0.9066], ["O", 0.5328, 0.3137, 0.9031], ["Ti", 0.5022, 0.6614, 0.9407], ["O", 0.7749, 0.3189, 0.9155], ["O", 0.5004, 0.9973, 0.668], ["O", 0.0062, 0.5612, 0.6646], ["O", 0.9104, 0.4865, 0.7206], ["Be", 0.2104, 0.1536, 0.8394], ["O", 0.6716, 0.6759, 0.8701], ["O", 0.2699, 0.2512, 0.9187], ["O", 0.8276, 0.9311, 0.8545], ["O", 0.5726, 0.8614, 0.8494], ["O", 0.5995, 0.0682, 0.8126], ["Ti", 0.863, 0.0383, 0.6898], ["O", 0.4738, 0.1892, 0.784], ["O", 0.9835, 0.9861, 0.9576], ["O", 0.6635, 0.4024, 0.9603], ["Be", 0.6515, 0.7908, 0.7854], ["O", 0.8923, 0.1786, 0.6659], ["O", 0.9854, 0.9542, 0.8047], ["O", 0.6877, 0.7436, 0.8145], ["O", 0.8654, 0.6554, 0.799], ["O", 0.2388, 0.6659, 0.7634], ["Be", 0.6809, 0.7898, 0.8466], ["O", 0.9644, 0.7541, 0.7042], ["O", 0.7569, 0.9307, 0.765], ["Ti", 0.412, 0.7938, 0.7587], ["Ti", 0.8513, 0.539, 0.6897], ["O", 0.4221, 0.4506, 0.8566], ["O", 0.5809, 0.3009, 0.8524], ["O", 0.7574, 0.1793, 0.8635], ["O", 0.9487, 0.9498, 0.6666], ["Ti", 0.5029, 0.8845, 0.8842], ["O", 0.8681, 0.1473, 0.8189], ["O", 0.5067, 0.0478, 0.8939], ["Be", 0.5625, 0.9161, 0.8183], ["O", 0.2368, 0.9611, 0.7191], ["O", 0.3306, 0.4756, 0.7807], ["O", 0.6831, 0.3918, 0.6669], ["Ti", 0.3637, 0.1039, 0.7457], ["O", 0.978, 0.6928, 0.9107], ["O", 0.7221, 0.5547, 0.9094], ["Ti", 0.8998, 0.1114, 0.8607], ["O", 0.8791, 0.6779, 0.9617], ["Ti", 0.3133, 0.455, 0.8212], ["Be", 0.6871, 0.8909, 0.7314], ["Be", 0.698, 0.6205, 0.799], ["O", 0.2976, 0.8174, 0.8664], ["O", 0.0089, 0.8406, 0.857], ["Be", 0.1712, 0.6716, 0.677], ["O", 0.2802, 0.0664, 0.8466], ["O", 0.3916, 0.1951, 0.9621], ["O", 0.6723, 0.5246, 0.7105], ["Be", 0.5973, 0.4614, 0.6802], ["Ti", 0.5994, 0.4779, 0.8755], ["O", 0.9657, 0.0695, 0.7249], ["Ti", 0.2398, 0.3508, 0.7513], ["Ti", 0.3536, 0.5396, 0.8836], ["O", 0.1348, 0.3295, 0.9597], ["O", 0.4031, 0.4716, 0.7225], ["O", 0.0681, 0.1204, 0.8516], ["O", 0.8043, 0.6628, 0.6626], ["O", 0.5132, 0.8082, 0.7921], ["Ti", 0.3634, 0.0337, 0.6857], ["Be", 0.8767, 0.7979, 0.6808], ["O", 0.7654, 0.8007, 0.7136], ["Ti", 0.4816, 0.2919, 0.8178], ["Be", 0.224, 0.6754, 0.8483], ["Ti", 0.8175, 0.9804, 0.9298], ["O", 0.7996, 0.5458, 0.8583], ["O", 0.0766, 0.6197, 0.8352], ["Be", 0.8957, 0.8, 0.7285], ["O", 0.2051, 0.8379, 0.6675], ["O", 0.1971, 0.3346, 0.666], ["Be", 0.1288, 0.8117, 0.7056], ["O", 0.3307, 0.1438, 0.664], ["O", 0.4839, 0.5007, 0.9621], ["Ti", 0.3082, 0.4803, 0.6866], ["O", 0.4267, 0.7135, 0.9046], ["O", 0.1667, 0.6936, 0.7115], ["O", 0.485, 0.497, 0.6671], ["O", 0.1816, 0.4287, 0.8974], ["Ti", 0.8977, 0.5425, 0.8259], ["O", 0.2766, 0.2104, 0.7492], ["O", 0.523, 0.7622, 0.7314], ["O", 0.0585, 0.2315, 0.7724], ["Ti", 0.9488, 0.0263, 0.7656], ["Ti", 0.0412, 0.8603, 0.936], ["Ti", 0.1268, 0.2753, 0.9223], ["Be", 0.5148, 0.0758, 0.7872], ["Ti", 0.5929, 0.6194, 0.7285], ["O", 0.1646, 0.4311, 0.7212], ["Ti", 0.0891, 0.5359, 0.7374], ["O", 0.129, 0.3799, 0.8258], ["O", 0.2893, 0.6254, 0.6669], ["O", 0.3707, 0.668, 0.961], ["Ti", 0.9867, 0.3192, 0.7999], ["Ti", 0.8587, 0.7225, 0.8851], ["O", 0.5866, 0.4636, 0.8079], ["Be", 0.9736, 0.9523, 0.8396], ["O", 0.1731, 0.9636, 0.9069], ["O", 0.834, 0.3534, 0.8163], ["O", 0.699, 0.0108, 0.7107], ["O", 0.6461, 0.6499, 0.7656], ["Be", 0.9466, 0.8133, 0.7898], ["O", 0.6781, 0.896, 0.6639], ["O", 0.9278, 0.4379, 0.9588], ["O", 0.949, 0.1387, 0.905], ["Be", 0.6069, 0.9591, 0.6821], ["O", 0.1641, 0.8607, 0.9615], ["O", 0.8701, 0.8569, 0.9117], ["Ti", 0.4493, 0.3361, 0.9364]]}, "structure_after_r2scan": {"lattice_angstrom": [[9.567, 5.524, 0.0], [-9.567, 5.524, 0.0], [0.0, 0.0, 44.828]], "sites_fractional": [["Ga", 0.0, 0.5062, 0.6248], ["Ga", 0.1708, 0.8346, 0.6265], ["Ga", 0.9939, 0.9927, 0.6267], ["Ga", 0.166, 0.3308, 0.6257], ["Ga", 0.3304, 0.6625, 0.6254], ["Ga", 0.3328, 0.1669, 0.6243], ["Ga", 0.4989, 0.5036, 0.625], ["Ga", 0.6685, 0.8389, 0.6254], ["Ga", 0.5021, 0.9991, 0.6258], ["Ga", 0.6703, 0.3393, 0.6273], ["Ga", 0.829, 0.6651, 0.6231], ["Ga", 0.8409, 0.1681, 0.6267], ["N", 0.1693, 0.6694, 0.6109], ["N", 0.3365, 0.0005, 0.6111], ["N", 0.1618, 0.1615, 0.6122], ["N", 0.3316, 0.4981, 0.6108], ["N", 0.4964, 0.8308, 0.6118], ["N", 0.5012, 0.3356, 0.6121], ["N", 0.6635, 0.6705, 0.6104], ["N", 0.836, 0.0023, 0.6102], ["N", 0.6709, 0.1698, 0.6138], ["N", 0.8329, 0.5005, 0.61], ["N", 0.0026, 0.8313, 0.612], ["N", 0.0034, 0.3391, 0.6122], ["Ga", 0.1672, 0.6674, 0.5678], ["Ga", 0.3337, 0.9994, 0.5679], ["Ga", 0.1652, 0.1655, 0.5683], ["Ga", 0.3332, 0.5, 0.5677], ["Ga", 0.4994, 0.8327, 0.5682], ["Ga", 0.5008, 0.334, 0.5683], ["Ga", 0.6658, 0.6675, 0.5675], ["Ga", 0.8339, 0.0004, 0.5677], ["Ga", 0.6677, 0.1676, 0.569], ["Ga", 0.8332, 0.4997, 0.5674], ["Ga", 0.0011, 0.8336, 0.5682], ["Ga", 0.0005, 0.3342, 0.5684], ["N", 0.0, 0.5, 0.5537], ["N", 0.1667, 0.8333, 0.5537], ["N", 0.0, 0.0, 0.5537], ["N", 0.1667, 0.3333, 0.5537], ["N", 0.3333, 0.6667, 0.5537], ["N", 0.3333, 0.1667, 0.5537], ["N", 0.5, 0.5, 0.5537], ["N", 0.6667, 0.8333, 0.5537], ["N", 0.5, 0.0, 0.5537], ["N", 0.6667, 0.3333, 0.5537], ["N", 0.8333, 0.6667, 0.5537], ["N", 0.8333, 0.1667, 0.5537], ["Ga", 0.0, 0.5, 0.51], ["Ga", 0.1667, 0.8333, 0.51], ["Ga", 0.0, 0.0, 0.51], ["Ga", 0.1667, 0.3333, 0.51], ["Ga", 0.3333, 0.6667, 0.51], ["Ga", 0.3333, 0.1667, 0.51], ["Ga", 0.5, 0.5, 0.51], ["Ga", 0.6667, 0.8333, 0.51], ["Ga", 0.5, 0.0, 0.51], ["Ga", 0.6667, 0.3333, 0.51], ["Ga", 0.8333, 0.6667, 0.51], ["Ga", 0.8333, 0.1667, 0.51], ["N", 0.1667, 0.6667, 0.4957], ["N", 0.3333, 1.0, 0.4957], ["N", 0.1667, 0.1667, 0.4957], ["N", 0.3333, 0.5, 0.4957], ["N", 0.5, 0.8333, 0.4957], ["N", 0.5, 0.3333, 0.4957], ["N", 0.6667, 0.6667, 0.4957], ["N", 0.8333, 1.0, 0.4957], ["N", 0.6667, 0.1667, 0.4957], ["N", 0.8333, 0.5, 0.4957], ["N", 0.0, 0.8333, 0.4957], ["N", 1.0, 0.3333, 0.4957], ["Ga", 0.1667, 0.6667, 0.4521], ["Ga", 0.3333, 1.0, 0.4521], ["Ga", 0.1667, 0.1667, 0.4521], ["Ga", 0.3333, 0.5, 0.4521], ["Ga", 0.5, 0.8333, 0.4521], ["Ga", 0.5, 0.3333, 0.4521], ["Ga", 0.6667, 0.6667, 0.4521], ["Ga", 0.8333, 1.0, 0.4521], ["Ga", 0.6667, 0.1667, 0.4521], ["Ga", 0.8333, 0.5, 0.4521], ["Ga", 0.0, 0.8333, 0.4521], ["Ga", 1.0, 0.3333, 0.4521], ["N", 0.0, 0.5, 0.4378], ["N", 0.1667, 0.8333, 0.4378], ["N", 0.0, 0.0, 0.4378], ["N", 0.1667, 0.3333, 0.4378], ["N", 0.3333, 0.6667, 0.4378], ["N", 0.3333, 0.1667, 0.4378], ["N", 0.5, 0.5, 0.4378], ["N", 0.6667, 0.8333, 0.4378], ["N", 0.5, 0.0, 0.4378], ["N", 0.6667, 0.3333, 0.4378], ["N", 0.8333, 0.6667, 0.4378], ["N", 0.8333, 0.1667, 0.4378], ["Ga", 0.0, 0.5, 0.3942], ["Ga", 0.1667, 0.8333, 0.3942], ["Ga", 0.0, 0.0, 0.3942], ["Ga", 0.1667, 0.3333, 0.3942], ["Ga", 0.3333, 0.6667, 0.3942], ["Ga", 0.3333, 0.1667, 0.3942], ["Ga", 0.5, 0.5, 0.3942], ["Ga", 0.6667, 0.8333, 0.3942], ["Ga", 0.5, 0.0, 0.3942], ["Ga", 0.6667, 0.3333, 0.3942], ["Ga", 0.8333, 0.6667, 0.3942], ["Ga", 0.8333, 0.1667, 0.3942], ["N", 0.1667, 0.6667, 0.3799], ["N", 0.3333, 1.0, 0.3799], ["N", 0.1667, 0.1667, 0.3799], ["N", 0.3333, 0.5, 0.3799], ["N", 0.5, 0.8333, 0.3799], ["N", 0.5, 0.3333, 0.3799], ["N", 0.6667, 0.6667, 0.3799], ["N", 0.8333, 1.0, 0.3799], ["N", 0.6667, 0.1667, 0.3799], ["N", 0.8333, 0.5, 0.3799], ["N", 0.0, 0.8333, 0.3799], ["N", 1.0, 0.3333, 0.3799], ["H", 0.3333, 1.0, 0.3571], ["H", 0.1667, 0.1667, 0.3571], ["H", 0.3333, 0.5, 0.3571], ["H", 0.5, 0.8333, 0.3571], ["H", 0.6667, 0.6667, 0.3571], ["H", 0.6667, 0.1667, 0.3571], ["H", 0.8333, 0.5, 0.3571], ["H", 0.0, 0.8333, 0.3571], ["H", 1.0, 0.3333, 0.3571], ["Ga", 0.9911, 0.4899, 0.9984], ["Ga", 0.1636, 0.8308, 0.0011], ["Ga", 0.0008, 0.9985, 0.9987], ["Ga", 0.1647, 0.3318, 0.9996], ["Ga", 0.3322, 0.6627, 0.0004], ["Ga", 0.3367, 0.1679, 0.0005], ["Ga", 0.4982, 0.4984, 0.003], ["Ga", 0.6693, 0.8318, 0.9995], ["Ga", 0.5002, 0.0014, 0.0064], ["Ga", 0.6639, 0.3428, 0.9985], ["Ga", 0.8369, 0.6676, 0.0013], ["Ga", 0.8345, 0.1634, 0.9976], ["N", 0.1626, 0.6603, 0.0126], ["N", 0.3327, 0.9985, 0.0152], ["N", 0.1674, 0.1652, 0.0134], ["N", 0.3295, 0.4972, 0.0154], ["N", 0.5016, 0.8339, 0.0141], ["N", 0.4998, 0.3341, 0.0163], ["N", 0.6683, 0.667, 0.0147], ["N", 0.833, 0.999, 0.0136], ["N", 0.6681, 0.1718, 0.012], ["N", 0.8332, 0.4994, 0.0152], ["N", 0.0006, 0.8355, 0.0157], ["N", 0.9966, 0.3285, 0.0142], ["Ga", 0.1651, 0.6648, 0.057], ["Ga", 0.3319, 0.0001, 0.0587], ["Ga", 0.1664, 0.1664, 0.0572], ["Ga", 0.3321, 0.4988, 0.0583], ["Ga", 0.5005, 0.8321, 0.0584], ["Ga", 0.5006, 0.3335, 0.0586], ["Ga", 0.6676, 0.6669, 0.058], ["Ga", 0.8339, 0.0003, 0.0572], ["Ga", 0.6693, 0.17, 0.0574], ["Ga", 0.8336, 0.5, 0.0579], ["Ga", 0.9996, 0.8341, 0.0582], ["Ga", 0.9997, 0.333, 0.0573], ["N", 0.0, 0.5, 0.0722], ["N", 0.1667, 0.8333, 0.0722], ["N", 0.0, 0.0, 0.0722], ["N", 0.1667, 0.3333, 0.0722], ["N", 0.3333, 0.6667, 0.0722], ["N", 0.3333, 0.1667, 0.0722], ["N", 0.5, 0.5, 0.0722], ["N", 0.6667, 0.8333, 0.0722], ["N", 0.5, 0.0, 0.0722], ["N", 0.6667, 0.3333, 0.0722], ["N", 0.8333, 0.6667, 0.0722], ["N", 0.8333, 0.1667, 0.0722], ["Ga", 0.0, 0.5, 0.1159], ["Ga", 0.1667, 0.8333, 0.1159], ["Ga", 0.0, 0.0, 0.1159], ["Ga", 0.1667, 0.3333, 0.1159], ["Ga", 0.3333, 0.6667, 0.1159], ["Ga", 0.3333, 0.1667, 0.1159], ["Ga", 0.5, 0.5, 0.1159], ["Ga", 0.6667, 0.8333, 0.1159], ["Ga", 0.5, 0.0, 0.1159], ["Ga", 0.6667, 0.3333, 0.1159], ["Ga", 0.8333, 0.6667, 0.1159], ["Ga", 0.8333, 0.1667, 0.1159], ["N", 0.1667, 0.6667, 0.1302], ["N", 0.3333, 1.0, 0.1302], ["N", 0.1667, 0.1667, 0.1302], ["N", 0.3333, 0.5, 0.1302], ["N", 0.5, 0.8333, 0.1302], ["N", 0.5, 0.3333, 0.1302], ["N", 0.6667, 0.6667, 0.1302], ["N", 0.8333, 1.0, 0.1302], ["N", 0.6667, 0.1667, 0.1302], ["N", 0.8333, 0.5, 0.1302], ["N", 0.0, 0.8333, 0.1302], ["N", 1.0, 0.3333, 0.1302], ["Ga", 0.1667, 0.6667, 0.1738], ["Ga", 0.3333, 1.0, 0.1738], ["Ga", 0.1667, 0.1667, 0.1738], ["Ga", 0.3333, 0.5, 0.1738], ["Ga", 0.5, 0.8333, 0.1738], ["Ga", 0.5, 0.3333, 0.1738], ["Ga", 0.6667, 0.6667, 0.1738], ["Ga", 0.8333, 1.0, 0.1738], ["Ga", 0.6667, 0.1667, 0.1738], ["Ga", 0.8333, 0.5, 0.1738], ["Ga", 0.0, 0.8333, 0.1738], ["Ga", 1.0, 0.3333, 0.1738], ["N", 0.0, 0.5, 0.1881], ["N", 0.1667, 0.8333, 0.1881], ["N", 0.0, 0.0, 0.1881], ["N", 0.1667, 0.3333, 0.1881], ["N", 0.3333, 0.6667, 0.1881], ["N", 0.3333, 0.1667, 0.1881], ["N", 0.5, 0.5, 0.1881], ["N", 0.6667, 0.8333, 0.1881], ["N", 0.5, 0.0, 0.1881], ["N", 0.6667, 0.3333, 0.1881], ["N", 0.8333, 0.6667, 0.1881], ["N", 0.8333, 0.1667, 0.1881], ["Ga", 0.0, 0.5, 0.2317], ["Ga", 0.1667, 0.8333, 0.2317], ["Ga", 0.0, 0.0, 0.2317], ["Ga", 0.1667, 0.3333, 0.2317], ["Ga", 0.3333, 0.6667, 0.2317], ["Ga", 0.3333, 0.1667, 0.2317], ["Ga", 0.5, 0.5, 0.2317], ["Ga", 0.6667, 0.8333, 0.2317], ["Ga", 0.5, 0.0, 0.2317], ["Ga", 0.6667, 0.3333, 0.2317], ["Ga", 0.8333, 0.6667, 0.2317], ["Ga", 0.8333, 0.1667, 0.2317], ["N", 0.1667, 0.6667, 0.246], ["N", 0.3333, 1.0, 0.246], ["N", 0.1667, 0.1667, 0.246], ["N", 0.3333, 0.5, 0.246], ["N", 0.5, 0.8333, 0.246], ["N", 0.5, 0.3333, 0.246], ["N", 0.6667, 0.6667, 0.246], ["N", 0.8333, 1.0, 0.246], ["N", 0.6667, 0.1667, 0.246], ["N", 0.8333, 0.5, 0.246], ["N", 0.0, 0.8333, 0.246], ["N", 1.0, 0.3333, 0.246], ["H", 0.3333, 1.0, 0.2688], ["H", 0.1667, 0.1667, 0.2688], ["H", 0.3333, 0.5, 0.2688], ["H", 0.5, 0.8333, 0.2688], ["H", 0.6667, 0.6667, 0.2688], ["H", 0.6667, 0.1667, 0.2688], ["H", 0.8333, 0.5, 0.2688], ["H", 0.0, 0.8333, 0.2688], ["H", 1.0, 0.3333, 0.2688], ["Be", 0.8497, 0.2888, 0.9425], ["Be", 0.7517, 0.1812, 0.8276], ["O", 0.3239, 0.5996, 0.846], ["O", 0.4784, 0.1588, 0.7154], ["O", 0.6683, 0.8155, 0.9578], ["O", 0.0151, 0.4431, 0.7725], ["O", 0.3093, 0.2672, 0.8184], ["O", 0.4778, 0.5139, 0.9104], ["O", 0.8233, 0.1465, 0.9563], ["O", 0.4337, 0.9641, 0.7617], ["Ti", 0.2005, 0.9087, 0.8706], ["Ti", 0.6479, 0.2213, 0.8861], ["O", 0.9719, 0.8545, 0.7563], ["Ti", 0.8297, 0.5201, 0.9371], ["O", 0.6791, 0.9391, 0.9064], ["O", 0.5394, 0.3114, 0.903], ["Ti", 0.5065, 0.6605, 0.9406], ["O", 0.783, 0.3192, 0.9151], ["O", 0.5029, 0.9942, 0.6684], ["O", 0.009, 0.5588, 0.6646], ["O", 0.9117, 0.4685, 0.7209], ["Be", 0.2185, 0.1479, 0.8402], ["O", 0.6771, 0.6721, 0.8699], ["O", 0.2778, 0.2507, 0.9184], ["O", 0.8344, 0.9258, 0.8545], ["O", 0.5787, 0.8561, 0.8491], ["O", 0.6053, 0.063, 0.8124], ["Ti", 0.8649, 0.0326, 0.6898], ["O", 0.4783, 0.1826, 0.7837], ["O", 0.9857, 0.9821, 0.9577], ["O", 0.6656, 0.3995, 0.9595], ["Be", 0.6578, 0.7844, 0.7851], ["O", 0.8942, 0.1735, 0.6659], ["O", 0.9923, 0.9483, 0.8042], ["O", 0.6954, 0.7394, 0.8142], ["O", 0.871, 0.6496, 0.7991], ["O", 0.2475, 0.6616, 0.763], ["Be", 0.687, 0.786, 0.8462], ["O", 0.9639, 0.7447, 0.7029], ["O", 0.7628, 0.923, 0.7645], ["Ti", 0.4202, 0.7893, 0.7584], ["Ti", 0.858, 0.5299, 0.6913], ["O", 0.4282, 0.4476, 0.8571], ["O", 0.5851, 0.2936, 0.8524], ["O", 0.7625, 0.1719, 0.8637], ["O", 0.9447, 0.9396, 0.6665], ["Ti", 0.5099, 0.8828, 0.8839], ["O", 0.873, 0.1406, 0.8191], ["O", 0.5126, 0.0451, 0.8943], ["Be", 0.5682, 0.9107, 0.818], ["O", 0.239, 0.9531, 0.7192], ["O", 0.3339, 0.4662, 0.781], ["O", 0.6933, 0.3958, 0.667], ["Ti", 0.3666, 0.095, 0.7458], ["O", 0.9793, 0.6846, 0.911], ["O", 0.7248, 0.5524, 0.9093], ["Ti", 0.9065, 0.1062, 0.8607], ["O", 0.8798, 0.6754, 0.9615], ["Ti", 0.3174, 0.4478, 0.8216], ["Be", 0.6925, 0.8837, 0.7311], ["Be", 0.7046, 0.6149, 0.7992], ["O", 0.3034, 0.8121, 0.8665], ["O", 0.0126, 0.8347, 0.8569], ["Be", 0.1735, 0.6658, 0.677], ["O", 0.2858, 0.0588, 0.8475], ["O", 0.3947, 0.1957, 0.9622], ["O", 0.6846, 0.5283, 0.7107], ["Be", 0.6381, 0.5082, 0.6761], ["Ti", 0.6041, 0.4722, 0.875], ["O", 0.9701, 0.0645, 0.7244], ["Ti", 0.2438, 0.3426, 0.7513], ["Ti", 0.3594, 0.5368, 0.8837], ["O", 0.1397, 0.3263, 0.9595], ["O", 0.4077, 0.4635, 0.7227], ["O", 0.075, 0.114, 0.8517], ["O", 0.7841, 0.6516, 0.6628], ["O", 0.5207, 0.8028, 0.7919], ["Ti", 0.3647, 0.0291, 0.6857], ["Be", 0.8653, 0.7886, 0.6815], ["O", 0.7716, 0.7982, 0.7129], ["Ti", 0.4891, 0.2855, 0.8175], ["Be", 0.23, 0.6707, 0.8484], ["Ti", 0.8237, 0.9767, 0.9296], ["O", 0.8037, 0.5399, 0.8583], ["O", 0.082, 0.6147, 0.8356], ["Be", 0.8989, 0.7917, 0.7279], ["O", 0.207, 0.8334, 0.6677], ["O", 0.2067, 0.335, 0.666], ["Be", 0.1302, 0.8055, 0.7045], ["O", 0.33, 0.1389, 0.6645], ["O", 0.4898, 0.5011, 0.9623], ["Ti", 0.3181, 0.4803, 0.6866], ["O", 0.4347, 0.7119, 0.9043], ["O", 0.1651, 0.6857, 0.7114], ["O", 0.4968, 0.5119, 0.667], ["O", 0.1867, 0.4259, 0.8973], ["Ti", 0.9034, 0.5363, 0.8259], ["O", 0.2774, 0.1996, 0.7495], ["O", 0.529, 0.7547, 0.731], ["O", 0.0619, 0.2241, 0.7721], ["Ti", 0.9548, 0.0194, 0.7651], ["Ti", 0.0426, 0.8549, 0.9363], ["Ti", 0.134, 0.2727, 0.922], ["Be", 0.521, 0.0707, 0.7869], ["Ti", 0.5955, 0.6113, 0.7286], ["O", 0.1717, 0.4277, 0.7215], ["Ti", 0.0961, 0.5298, 0.7378], ["O", 0.1325, 0.37, 0.8264], ["O", 0.2921, 0.623, 0.6671], ["O", 0.3741, 0.6658, 0.961], ["Ti", 0.992, 0.3121, 0.8], ["Ti", 0.861, 0.7178, 0.8846], ["O", 0.5938, 0.4591, 0.8087], ["Be", 0.98, 0.9475, 0.8392], ["O", 0.1727, 0.9555, 0.907], ["O", 0.8399, 0.3471, 0.8167], ["O", 0.7015, 0.0046, 0.711], ["O", 0.6507, 0.6413, 0.7656], ["Be", 0.9517, 0.8068, 0.7893], ["O", 0.6777, 0.8897, 0.6642], ["O", 0.9309, 0.4373, 0.959], ["O", 0.9551, 0.1341, 0.9049], ["Be", 0.6093, 0.955, 0.6825], ["O", 0.1663, 0.8556, 0.9615], ["O", 0.8734, 0.8517, 0.9118], ["Ti", 0.4592, 0.3381, 0.9365]]}, "definitions": "The barrier for holes is the channel's valence edge less the insulator's, and that for electrons is the insulator's conduction edge less the channel's. By our own rule, the glass's valence edge passes over one filled level for every 20 anions, which in oxides usually puts it 0.2 to 0.7 eV under the highest, and with nitrogen can put it further. Its conduction edge passes over up to as many empty levels that are spread over fewer than ten atoms.", "run_times": ["r²SCAN and HSE06 on the channel's crystal (4 atoms): 11 s on 16 vCPUs (Intel Xeon).", "melt, quench and vibrations of the glass with PET-MAD, 6 runs (117 atoms): 2,431 to 4,009 s each on 4 vCPUs (AMD EPYC).", "r²SCAN relaxation of the glass in the DFT code, 6 runs (117 atoms): 171 to 417 s each on 16 vCPUs (AMD EPYC).", "levels of the glass in the DFT code, once with HSE06 and twice with dielectric-dependent PBE0, 6 runs (117 atoms): 434 to 1,098 s each on 16 vCPUs (AMD EPYC, Intel Xeon).", "melt and quench of the insulator on the channel with PET-MAD, 10 runs (294 atoms): 985 to 2,356 s each on 16 vCPUs (AMD EPYC, Intel Xeon).", "r²SCAN relaxation of the stack in the DFT code, 10 runs (384 atoms): 344 to 1,113 s each on 16 vCPUs (Intel Xeon)."]}